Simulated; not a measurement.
{"step": "WO(CH3)F3* + H* → WOF3* + CH4*", "face": "W(110)", "about": "Part of a network of reactions for the thermal atomic layer deposition of W on itself. The slab was cut from the crystal at rev-vdW-DF2's lattice (a = 3.172 Å), and is 6.7 Å thick, with its lowest 50% of atoms held. In rev-vdW-DF2's tests of this slab with Cl, CO and an adatom, a finer k-mesh than the energies' moved an energy of adsorption by up to 0.04 eV (2.1%), a wider cell (where the site was the same) by 0.010 eV (0.5%), and more held layers by 0.02 eV (0.8%), where the percentages are of those energies' mean size.", "method": "Plane-wave PAW DFT in our DFT code. rev-vdW-DF2 made the structures and vibrations, from starts that learned potentials proposed, and r²SCAN+rVV10, optB88-vdW and RPBE are single points on those structures. optB88-vdW is close kin to rev-vdW-DF2, so their agreement shows little, and RPBE has no dispersion, so it binds large fragments too weakly. A star marks what is adsorbed. Each fragment is alone in its cell on a clean face, where a film that grows is crowded and rough. Energies are electronic, with no zero-point energy unless they say so. The slab is W64, with its lowest 32 atoms held, in a cell of 1.14 nm² by 25 Å, with a dipole correction. Its k-mesh is 3×3 for structures and 3×3 for energies, which are extrapolated from a Gaussian smearing of 0.2 eV. Each energy had a search for lower electronic states. rev-vdW-DF2's also tested for a magnet, and the other methods have spin only where it found one. Wavenumbers are with the slab held still, so by the reduced mass the stretch of a bond to one of its atoms is too low, by up to about half where that atom is much the lighter. Reactants and products are each at their lowest found, and apart, from runs that aren't among those timed here. Atoms count as bonded within 1.22 times the sum of their covalent radii plus 0.1 Å, and hollows of different stacking aren't told apart.", "search": "The learned potential PET-MAD began 18 scans and 40 guesses with the bonds half made, and refined the lowest, which it also tried at 24 other places. Another learned potential climbed from 32 copies of the lowest tops. DFT tried 2 of the lowest paths, and a lower one may exist. Moves between sites and conformers are taken to be faster than the step. One calculator jumped between all these structures, which is the likely cause of any warning on its trajectory's energy.", "known_errors": ["Against 15 barriers of small molecules on Ru, Rh, Ir and NiAl, derived from measurements (three are those of functionals that match molecular beams, one of them RPBE), the mean absolute error was 0.41 eV (46% of the mean size) in rev-vdW-DF2, 0.50 (55%) in r²SCAN+rVV10, 0.35 (39%) in optB88-vdW and 0.16 (18%) in RPBE. On average rev-vdW-DF2 put the 7 from the gas 0.56 eV (77%) too low, the 5 splittings on the surface 0.29 eV (31%) too low and the 3 recombinations 0.28 eV (22%) too high. In rev-vdW-DF2, 29 differences between them of over 0.2 eV (0.87 on average) were 58% off, and 86% had the right sign. So rev-vdW-DF2 missed our pass mark (0.2 eV and 25%, with differences under 50% off and 85% right in sign). RPBE met it. Trends between faces are barely tested. No measured case had a halogen, a precursor or a large ligand, or was on Mo or a silicide.", "In all 26 whole reactions that were checked against tabulated enthalpies (of metal halides, carbonyls and RuO₄), all four methods put the way from the gaseous precursor to the film too far uphill, by a mean 1.6 to 1.9 eV a molecule (47% to 57% of the mean size). Their spread doesn't show this error, and how it's shared among the steps is unknown.", "A random 162 steps were searched again on PET-MAD alone, about three times as hard and from another seed. In rev-vdW-DF2 its top was over 0.1 eV lower (about 14% of a typical barrier) in 24, and that much higher in 11. Only 10 of the lower ones were converged saddles that lead to the products, and those were at most 0.5 eV lower.", "As a test of the program alone, VASP made r²SCAN+rVV10 single points on the same structures for 1099 steps of smaller fragments without spin. Its barriers differed from our DFT code's by a mean 0.004 eV (0.6% of their mean size), and by at most 0.03."], "outcome": "The top is a saddle that was converged on DFT's forces, with a negative curvature along its mode. DFT relaxations from its two sides gave the structures before and after it. Those could stop at 0.05 eV/Å, so either may be a shelf and no true minimum.", "top_above_the_reactants_eV": {"r²SCAN+rVV10": 1.35, "optB88-vdW": 1.18, "RPBE": 1.09}, "reaction_energy_eV": {"rev-vdW-DF2": -0.2, "r²SCAN+rVV10": 0.05, "optB88-vdW": -0.33, "RPBE": -0.83, "range": "0.88 eV, 250% of their mean size (0.38 eV without RPBE)", "signs": "differ"}, "rates": {"about": "By transition-state theory, at kT/h over the highest in free energy of the top and the two sides, with no tunnelling, diffusion or count of equivalent paths. Where two fragments meet, a constant is per site, and is to be multiplied by both coverages. The adsorbate's atoms vibrate harmonically on a rigid slab, with imaginary modes and those under 50 cm⁻¹ raised to that, which understates the entropy of what is loosely bound.", "°C": [200, 300, 400], "forward": {"rev-vdW-DF2_zero_point_change_to_the_top_eV": 0.02, "rev-vdW-DF2_prefactor_over_the_top_at_300_°C_per_s": "3.6e+13", "log10_rate_constant_per_s": {"rev-vdW-DF2": [0.5, 2.9, 4.5], "r²SCAN+rVV10": [-1.1, 1.5, 3.4], "optB88-vdW": [0.7, 3.0, 4.7], "RPBE": [1.7, 3.8, 5.3], "range": [2.8, 2.3, 1.9], "range_without_RPBE": [1.8, 1.5, 1.3]}}, "backward": {"rev-vdW-DF2_zero_point_change_to_the_top_eV": -0.09, "rev-vdW-DF2_prefactor_over_the_top_at_300_°C_per_s": "4.6e+09", "log10_rate_constant_per_s": {"rev-vdW-DF2": [-4.3, -1.9, -0.2], "r²SCAN+rVV10": [-3.2, -1.0, 0.5], "optB88-vdW": [-5.4, -2.9, -1.1], "RPBE": [-9.9, -6.5, -4.2], "range": [6.7, 5.5, 4.7], "range_without_RPBE": [2.2, 1.9, 1.6]}}}, "in_rev-vdW-DF2": {"apart": {"WO(CH3)F3*": "W to 4 W; C to 1 W; H to 1 W; F to 1 W (×2); O to 3 W", "H*": "H to 3 W", "WOF3*": "W to 4 W; F to 1 W (×2); O to 1 W", "CH4*": "no bond to the slab"}, "along_the_path": {"before": {"eV_against_the_top_on_the_structures_mesh": -0.88, "parting_W1–C2_Å": 2.14, "forming_C2–H10_Å": 2.67, "bonded": "W to 4 W; F to 1 W (×2); O to 3 W; H to 3 W"}, "top": {"eV_against_the_top_on_the_structures_mesh": 0.0, "parting_W1–C2_Å": 2.3, "forming_C2–H10_Å": 1.43, "bonded": "W to 4 W; F to 1 W (×2); O to 3 W; H to 1 W"}, "after": {"eV_against_the_top_on_the_structures_mesh": -0.46, "parting_W1–C2_Å": 3.62, "forming_C2–H10_Å": 1.1, "bonded": "W to 4 W; F to 1 W (×2); O to 3 W"}}, "at_the_top": {"bonds_to_the_slab_Å": {"W1–W(s)": [2.62, 2.81, 3.03, 3.14], "F6–W(s)": [2.29], "F7–W(s)": [2.16], "O9–W(s)": [2.15, 2.15, 2.16], "H10–W(s)": [2.14]}, "own_bonds_Å": {"W1–C2": 2.3, "W1–F6": 2.0, "W1–F7": 2.03, "W1–F8": 1.92, "W1–O9": 2.13, "W1–H10": 1.86}, "bader_charge_e": -1.57, "bader_charges_e": {"W1": 1.73, "C2": -0.27, "F6": -0.68, "F7": -0.68, "F8": -0.64, "O9": -1.13}, "work_function_eV": {"clean": 5.02, "with_it": 4.87}, "d_band_centre_of_the_bonded_atoms_when_clean_eV": 0.0, "largest_move_of_a_slab_atom_Å": 0.11, "wavenumbers_cm-1": "825i 68 78 99 126 146 148 162 191 206 230 245 316 365 393 442 456 467 476 580 701 868 1076 1196 1384 1391 1546 2898 3000 3059", "structure_Å": "W1 0.00 0.00 2.17; C2 1.50 1.26 3.37; H3 2.57 1.02 3.45; H4 1.33 2.34 3.31; H5 1.00 0.85 4.27; F6 1.46 -1.35 2.35; F7 -1.09 -1.71 2.24; F8 -1.36 0.57 3.39; O9 -0.43 1.93 1.37; H10 1.59 0.96 1.98; W(s) -1.04 -1.58 0.09; W(s) -1.93 1.06 0.09; W(s) 1.75 -1.57 0.09; W(s) 0.93 1.05 -0.05; W(s) -0.12 3.62 0.07"}}, "run_times": ["a search for a fragment's poses with the learned potential PET-MAD (73 atoms): 805 s on 16 vCPUs (Intel Xeon).", "a search for a step's saddles with the learned potential PET-MAD (74 atoms): 1,678 s on 16 vCPUs (AMD EPYC).", "rev-vdW-DF2 search for a saddle and its ends in our DFT code, with the learned potential PET-MAD choosing the steps, 2 runs (74 atoms): 1,408 to 1,430 s each on 16 vCPUs (AMD EPYC).", "rev-vdW-DF2 relaxation of a slab in our DFT code (64 atoms): 78 s on 16 vCPUs (Intel Xeon).", "rev-vdW-DF2 single point on a slab in our DFT code, with a search for lower electronic states, 3 runs (64 to 74 atoms): 122 to 526 s each on 16 vCPUs (AMD EPYC, Intel Xeon).", "r²SCAN+rVV10 single point on a slab in our DFT code, with a search for lower electronic states, 2 runs (64 to 74 atoms): 151 to 320 s each on 16 vCPUs (AMD EPYC, Intel Xeon).", "optB88-vdW single point on a slab in our DFT code, with a search for lower electronic states, 2 runs (64 to 74 atoms): 45 to 194 s each on 16 vCPUs (AMD EPYC, Intel Xeon).", "RPBE single point on a slab in our DFT code, with a search for lower electronic states, 2 runs (64 to 74 atoms): 29 to 74 s each on 16 vCPUs (AMD EPYC).", "searches for saddles and their ends with a learned potential, and not DFT (74 atoms): 20 s on one shared H100.", "rev-vdW-DF2 force constants of an adsorbate by finite differences in our DFT code, 2 runs (74 atoms): 860 to 1,837 s each on 16 vCPUs (AMD EPYC, Intel Xeon)."]}